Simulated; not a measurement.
{"formula": "FeGe2F6", "space_group": "C2/c", "property": "orbital make-up of the electronic states", "method": {"name": "r²SCAN+U+rVV10 (U = 2.5 eV on Fe), with Löwdin's projections of the states", "program": "our DFT code", "known_error": "In our tests on eleven compounds of Cr to Ni, VASP's U, which acts on other orbitals than our DFT code's, gave the d states 1 to 9 points more of the valence edge, in one made the lowest empty state another band's, and moved the d states' centre up by up to 0.4 eV and the anion's p down by up to 0.6 in the five where those were compared, while another choice of orbitals often changes a share by 10 to 60% of itself."}, "notes": ["Our DFT code projects the states on free atoms' orbitals, made orthogonal by Löwdin's method, and our own script averages over energy, so counts and shares are approximate.", "A shell's centre is the mean energy of the middle 80% of its filled states, over all its element's atoms, and its marks are the means around their 10% and 90% points. Its count includes its share of the bonds, so a formally empty shell has one too.", "What a shell has below the lowest energy that is counted, as in the 2s bands of N, O and F, is left out, so its count can be short.", "Energies are from the valence-band top, and states are counted down to −12 eV, or −17 for Ge 4s. A shell may have gaps between its marks, so its centre is a mean and needn't be a level. Weight in a distant band can pull a mark far out, and the centre too.", "The U lowers the filled states of the shell that it acts on and raises the empty ones, so these figures depend on its size.", "The shares of the highest filled and the lowest empty state are means over any states that are degenerate with them. Those within 0.3 eV can differ, since a flatter band nearby can outweigh that state.", "The rest of the states lies in shells that aren't named, such as most elements' outer s, or in no orbital, as between the atoms. Most metals' empty p shells aren't projected on, so their neighbours' counts and shares take in part of that weight.", "The remaining notes are on the crystal's structure and ground state.", "In our tests on five chlorides and bromides, the gap in r²SCAN with a U was up to 1.5 eV too narrow. We have tested no fluoride, whose gap may be several eV too narrow.", "r²SCAN+U+rVV10 can choose the wrong magnetic order, or give one to a crystal that really has none."], "caution": "The crystal's structure or ground state is in some doubt; see the notes after the results.", "structure": {"cell": {"a": 12.156, "b": 8.614, "c": 5.333, "beta": 112.99}, "sites": [["Fe", "4e", 0, 0.1119, 0.25], ["Ge", "8f", 0.213, 0.3449, 0.1996], ["F", "8f", 0.0495, 0.2941, 0.0663], ["F", "8f", 0.1105, 0.0288, 0.632], ["F", "8f", 0.1732, 0.497, 0.4278]], "relaxed_in": "r²SCAN+U+rVV10 (U = 2.5 eV on Fe)", "starting_structure": "a calculated one from the Alexandria database"}, "values": {"filled_shells": {"Fe 3d": {"electrons_per_atom": 6.1, "centre_eV": -3.4, "lower_mark_eV": -6.5, "upper_mark_eV": -0.3}, "Ge 4s": {"electrons_per_atom": 1.6, "centre_eV": -5.68, "lower_mark_eV": -10.7, "upper_mark_eV": -1.3}, "Ge 4p": {"electrons_per_atom": 1.1, "centre_eV": -5.26, "lower_mark_eV": -8.0, "upper_mark_eV": -1.7}, "F 2p": {"electrons_per_atom": 5.6, "centre_eV": -5.5, "lower_mark_eV": -7.8, "upper_mark_eV": -3.4}}, "shares_within_0.3_eV_of_the_valence_band_top_percent": {"Fe 3d": 91, "F 2p": 6, "Ge 4p": 1, "the rest": 2}, "shares_within_0.3_eV_of_the_conduction_band_bottom_percent": {"Ge 4p": 77, "F 2p": 10, "Fe 3d": 2, "Ge 4s": 2, "the rest": 9}, "shares_of_the_highest_filled_state_percent": {"Fe 3d": 92, "F 2p": 7, "the rest": 1}, "shares_of_the_lowest_empty_state_percent": {"Ge 4p": 80, "F 2p": 9, "Fe 3d": 2, "the rest": 9}}, "ground_state": {"method": "r²SCAN+U+rVV10", "program": "our DFT code", "energy_above_hull_meV_per_atom": 155, "magnetic_order": "antiferromagnetic"}, "notes_on_the_results": {"notes": ["The remaining notes are on the crystal's structure and ground state.", "The crystal's relaxation moved far from the starting structure.", "The electrons with a U may settle in several states, and this is the lowest that a search found in this cell."]}, "run_times": {"this_property": ["Our DFT code, r²SCAN+U+rVV10 single point with density of states (18 atoms, 80 k-points, 704-point k-mesh for the density of states, spin-polarised): 2.8 min on 16 vCPUs (AMD EPYC)."]}}